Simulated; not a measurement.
{"formula": "NiPu2O8", "space_group": "C2/m", "property": "magnetic ground state among collinear orders", "method": {"name": "r²SCAN+U (U = 2.4 eV on Ni and 1 eV on Pu)", "program": "dft", "known_error": "On oxides and halides with a U in our tests, it told rightly whether a magnet has a net moment or is an antiferromagnet in 158 of 184, missed measured ordered moments by 0.3 μB on average, and gave an order to 10 of 11 that really have none."}, "notes": ["The moments are spins alone, and a site's is that within a sphere whose radius is about 0.4 of its atom's shortest bond.", "A label such as O1 counts that element's sites, in the structure's order.", "The values with spin–orbit coupling rest on a further run, with no atom moved and the spins started along c. All the others leave it out. A small change in an actinide's spin doesn't show that the coupling matters little.", "The moments on plutonium are the spins alone, without the orbital moment, which opposes the spin and is usually as large or larger. The real moments on plutonium, and their order, may be quite different, or they may vanish.", "In our tests on oxides, the gap in r²SCAN with a U missed measured ones by 0.5 eV on average, and was about as often too wide as too narrow.", "With spin–orbit coupling a gap in r²SCAN+U is usually too narrow, so it needn't be nearer the real one than the gap without."], "caution": "Some of these results are doubtful; see the notes after them.", "structure": {"cell": {"a": 8.962, "b": 6.442, "c": 4.828, "beta": 101.09}, "sites": [["Ni", "2a", 0, 0, 0], ["Pu", "4i", 0.3478, 0, 0.7319], ["O", "4i", 0.1427, 0, 0.7373], ["O", "4i", 0.435, 0, 0.2263], ["O", "8j", 0.1447, 0.213, 0.2431]], "relaxed_in": "r²SCAN+U (U = 2.4 eV on Ni and 1 eV on Pu)", "starting_structure": "a calculated one from the Alexandria database"}, "values": {"magnetic_order": "antiferromagnetic", "kind_of_order_is_decided_in_this_method": false, "net_moment_μB_per_formula_unit": 0.0, "site_moments_μB": {"Ni": [1.64, -1.64], "Pu": [1.12, -1.12], "O1": [0.07, -0.07], "O2": [0.08, -0.08], "O3": [0.06, -0.06]}, "with_spin_orbit": {"sizes_of_spin_moments_μB": {"Ni": 1.64, "Pu": 1.04}}, "without_it_on_the_same_k_points": {"sizes_of_spin_moments_μB": {"Ni": 1.64, "Pu": 1.12}}, "list_of_orders": [{"order": "the ground state's order (spins opposed in none of the Pu–Pu pairs at 3.38 Å, none of the Ni–Pu pairs at 3.60 Å, none at 3.64 Å and all of the Pu–Pu pairs at 3.85 Å)", "energy_meV_per_magnetic_atom": -0.4}, {"order": "parallel spins", "energy_meV_per_magnetic_atom": 0}, {"order": "spins opposed in half of the Pu–Pu pairs at 3.38 Å, none of the Ni–Pu pairs at 3.60 Å, 1/4 at 3.64 Å and none of the Pu–Pu pairs at 3.85 Å", "energy_meV_per_magnetic_atom": 3.4}, {"order": "spins opposed in none of the Pu–Pu pairs at 3.38 Å, all of the Ni–Pu pairs at 3.60 Å, none at 3.64 Å and all of the Pu–Pu pairs at 3.85 Å", "energy_meV_per_magnetic_atom": 15.9}, {"order": "Ni opposed to Pu (spins opposed in none of the Pu–Pu pairs at 3.38 Å, all of the Ni–Pu pairs at 3.60 Å, all at 3.64 Å and none of the Pu–Pu pairs at 3.85 Å) (0.9 μB on Pu)", "energy_meV_per_magnetic_atom": 32}]}, "ground_state": {"method": "r²SCAN+U", "program": "dft", "energy_above_hull_meV_per_atom": 256}, "notes_on_the_results": {"notes": ["By their coarse meshes of k-points, the list's energies can be several meV off.", "The magnetic order is undecided, since the lowest states are too close to rank with confidence. One of them has a net moment of 4.0 μB per formula unit, and the values are for another. Spins are parallel out to 3.64 Å, and opposed in all of the Pu–Pu pairs at 3.85 Å and in all at 4.12 Å. The spins form (001) layers 1.3 to 2.2 Å apart, three up and three down. The pairs that O bridges at over 140° are Ni–O–Pu at 3.60 Å (142°), all parallel.", "This is the lowest state found from 16 collinear starts. The list's distances and energies, per Ni or Pu atom, are from rougher runs with fewer k-points, on the structure relaxed from parallel spins. With the full k-points, and relaxed only where that promised a gain, this state lies 0.4 meV per Ni or Pu atom below parallel spins. Relaxing this order promised next to no gain, so its structure is the one to which the parallel start relaxed. The gap depends on the order: in r²SCAN+U and on the same k-points, another state, with a net moment of 4.0 μB per formula unit, has a gap that is 0.25 eV narrower. The list leaves out further states, from +6.1 up.", "The electrons with a U may settle in several states, and this is the lowest that a search found in this cell."]}}